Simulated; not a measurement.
{"formula": "CaY2ZrN4", "space_group": "P2/m", "property": "orbital make-up of the electronic states", "method": {"name": "r²SCAN, with Löwdin's projections of the states", "program": "our DFT code", "known_error": "In our tests on 61 crystals, our DFT code and VASP agreed within 0.05 eV on a centre and 1 point on a share nine times in ten, but another choice of orbitals often changes a share by 10 to 60% of itself, and typically moves a centre by 0.1 eV, or by 0.3 for an early metal's d and 0.7 for a metal's p."}, "notes": ["Our DFT code projects the states on free atoms' orbitals, made orthogonal by Löwdin's method, and our own script averages over energy, so counts and shares are approximate.", "A shell's centre is the mean energy of the middle 80% of its filled states, over all its element's atoms, and its marks are the means around their 10% and 90% points. Its count includes its share of the bonds, so a formally empty shell has one too.", "What a shell has below the lowest energy that is counted, as in the 2s bands of N, O and F, is left out, so its count can be short.", "Energies are from the Fermi level, and states are counted down to −12 eV. A shell may have gaps between its marks, so its centre is a mean and needn't be a level. Weight in a distant band can pull a mark far out, and the centre too.", "Densities of states are of both spins, and are converged to about 5%, except beside narrow peaks and in dips. Those at the Fermi level are averaged over about 0.1 eV, so beside a steep edge they take in its tail.", "The rest of the states lies in shells that aren't named, such as most elements' outer s, or in no orbital, as between the atoms. Most metals' empty p shells aren't projected on, so their neighbours' counts and shares take in part of that weight.", "The empty d shell of Ca is projected on for the shares, and not for the counts.", "The d shells of Ca and Y are wide enough to take in part of the neighbours' states, so their weight in the filled states and at the Fermi level can be too high."], "caution": "The crystal's structure or ground state is in some doubt; see the notes after the results.", "values": {"filled_shells": {"Y 4d": {"electrons_per_atom": 1.5, "centre_eV": -2.35, "lower_mark_eV": -3.8, "upper_mark_eV": -1.2}, "Zr 4d": {"electrons_per_atom": 2.1, "centre_eV": -2.75, "lower_mark_eV": -3.8, "upper_mark_eV": -1.5}, "N 2p": {"electrons_per_atom": 4.3, "centre_eV": -2.15, "lower_mark_eV": -3.5, "upper_mark_eV": -0.9}}, "states_at_the_fermi_level_per_eV_per_atom": 0.011, "mean_states_per_eV_per_atom_in_ranges_from_the_fermi_level": {"−1.5 to 0 eV": 0.47, "−0.3 to 0 eV": 0.04, "0 to 0.3 eV": 0.01, "0 to 1.5 eV": 0.068}, "shares_at_the_fermi_level_percent": {"N 2p": 75, "Y 4d": 11, "Zr 4d": 9, "Ca 3d": 2, "the rest": 3}, "states_at_the_fermi_level_per_eV_per_atom_of_its_element": {"Ca 3d": 0.002, "Y 4d": 0.005, "Zr 4d": 0.008, "N 2p": 0.016}}, "structure": {"cell": {"a": 5.851, "b": 3.401, "c": 5.904, "beta": 108.98}, "sites": [["Ca", "1a", 0, 0, 0], ["Y", "1e", 0.5, 0.5, 0], ["Y", "1g", 0.5, 0, 0.5], ["Zr", "1f", 0, 0.5, 0.5], ["N", "2m", 0.2393, 0, 0.734], ["N", "2n", 0.2465, 0.5, 0.2709]], "relaxed_in": "r²SCAN", "starting_structure": "a calculated one from the Alexandria database"}, "ground_state": {"method": "r²SCAN", "program": "our DFT code", "energy_above_hull_meV_per_atom": 80, "magnetic_order": "none"}, "notes_on_the_results": {"notes": ["Within 1.5 eV of the Fermi level the density of states, per eV and atom and averaged over about 0.1 eV, is highest (0.91) at the lower end of that range. Within 1.5 eV of the Fermi level it is lowest (0.006) at +0.05 eV.", "The remaining notes are on the crystal's structure and ground state.", "The ground state's bands, in r²SCAN, touch or overlap only slightly, and that functional can close a real gap."]}, "run_times": {"this_property": ["Our DFT code, r²SCAN single point with density of states, 2 runs (8 atoms, 490 k-points, 2,736-point k-mesh for the density of states): 17 to 21 s each on 16 vCPUs (AMD EPYC).", "Of these, the runs added for the analysis of the shells (methods run: r²SCAN) used 5.6 vCPU-minutes.", "Of these, the runs added for the analysis of the Fermi level (methods run: r²SCAN) used 4.5 vCPU-minutes.", "A calculation may also rest on runs that weren't added for it."]}}